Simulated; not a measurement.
{"material": "amorphous SiO₂/largely crystalline HfO₂ with an oxide layer of 50% Ba and 50% Sr", "family": "dipole layers between amorphous silica and largely crystalline hafnia", "design": {"dopant": "Ba", "codopant": "Sr", "share": 50}, "added_cations_1e14_per_cm2": {"Ba": 3.63, "Sr": 3.63}, "method": "Learned potentials made this structure. NEP89 quenched the two films, and PET-MAD relaxed them, and then, with every mass set to 25 u, melted the middle of the stack at 5000 K, held it at 3200 K for 4.5 ps, cooled it to 1400 K in 9 ps and then to 100 K, and relaxed it. r²SCAN at 500 eV (PAW, Γ point, dipole correction) then relaxed it for up to 12 steps, towards 0.12 eV/Å. Atoms tagged 0 stayed where the potentials put them, and those tagged 2 moved as one body. The undoped stacks' and crystalline oxides' values were calculated beforehand in the DFT code, with the same PAW files. A threshold shift is the vacuum step of a blank, which is the same stack with a layer of HfO₂, less this stack's.", "check_against_measurements": "This method missed its check: for six elements, differences between mean shifts were 0.32 V off, where 0.25 was allowed and predicting no change gives 0.44. That supports a large change's direction, and not its size. The other quantities are unchecked. No measured shift was compared for Ba. Measured with Sr alone, in other stacks: the most negative of five caps of unknown dose (Kirsch et al., Applied Physics Letters, 2008), whose shifts were 0.25 to 0.6 V in size (Sivasubramani et al., VLSI Symposium 2007).", "limits": "There is no silicon channel, gate metal or fixed charge, and the layer was put at the interface by hand. The potentials have no explicit long-range electrostatics. PET-MAD's energies favour large dipoles more than r²SCAN's do, so it probably exaggerates differences between layers. The slab's free faces can set its gap. The melt's height is fixed by an assumed volume for each oxide, which the added thickness mostly repeats.", "note": "This is one small glass. Its step scatters from glass to glass by 0.6 to 1.2 V, depending on the layer, so only the mean of many is a prediction. A state's shares are as the DFT code divides it among the atoms, and another division would give other shares.", "zero_of_the_shifts": "The blank only adds HfO₂ to HfO₂, which should shift nothing, yet its vacuum step lies 0.26 ± 0.05 V from that of the stack with no layer, for an unknown cause. So the zero of these shifts is unsure by about that much, and those from the blank were mostly more negative than the measured ones.", "threshold_shift_of_all_cells_V": {"mean": -1.174, "standard_error": 0.09, "cells": 127, "mean_from_the_stack_with_no_layer": -0.912}, "r2SCAN": {"vacuum_step_hafnia_less_silica_eV": -0.865, "slab_gap_eV": 4.109, "highest_filled_state_shares": {"O": 0.95, "Si": 0.04, "Hf": 0.0, "Sr": 0.01, "Ba": 0.0}, "lowest_empty_state_shares": {"O": 0.42, "Si": 0.0, "Hf": 0.55, "Sr": 0.01, "Ba": 0.02}, "threshold_shift_V": -0.474, "largest_force_left_eV_per_angstrom": 0.114, "dopants": {"Ba": {"effective_coordination_number": 6.02, "oxygen_bond_angstrom": 2.76, "share_of_its_oxygens_on_Si": 0.6, "share_of_its_oxygens_on_Hf": 0.72}, "Sr": {"effective_coordination_number": 4.96, "oxygen_bond_angstrom": 2.5, "share_of_its_oxygens_on_Si": 0.52, "share_of_its_oxygens_on_Hf": 0.67}}, "Si_O_Si_bridges": 40, "oxygens_on_one_Si": 16, "O_O_bonds": 0}, "structure_from_the_learned_potentials": {"cell_angstrom": [10.5, 10.5, 30.0], "elements": "O Si O O O O Si O O O Si O O O Si O O Si O Si O Si O O O Si O Si Si O Si Si O O O O Si O O O O O Si O O O O O Si Si Si Si O O O O O O O O Si O O Si Si Si O O Si O Si O Hf O O O Hf Hf Hf O O O Hf Hf O O O Hf Hf O O Hf O O O O Hf O O Hf Hf Hf O O O O O O Hf O Hf O O O O O Hf O Hf Hf O Hf O Hf O O O O O O Hf O Hf O O O O O Hf Hf O O O O O Sr Sr Ba Sr O Ba O O O Ba O O Ba O Sr", "tags": "1010111101100101101110101000101111011100001000010010101001000001011011002222222111221221121211111221122211222111212121212121212122112212121112111111111111111111", "positions_angstrom": [[9.514, 2.315, 13.909], [9.276, 6.598, 9.16], [9.302, 8.638, 11.626], [2.996, 5.014, 5.443], [5.761, 1.873, 11.039], [6.64, 7.643, 11.607], [10.14, 7.364, 16.424], [8.455, 1.873, 11.428], [1.563, 6.036, 7.174], [8.336, 6.181, 10.422], [0.281, 9.445, 11.837], [9.256, 2.443, 7.728], [2.486, 1.594, 9.168], [3.472, 0.509, 11.502], [8.118, 1.306, 7.617], [7.147, 10.133, 11.185], [7.054, 5.122, 12.465], [5.619, 5.34, 8.714], [1.208, 8.429, 12.655], [2.605, 0.282, 10.128], [10.057, 9.017, 16.567], [3.418, 9.474, 7.697], [6.067, 6.186, 14.617], [8.483, 7.932, 8.642], [3.757, 2.777, 12.716], [4.455, 5.193, 6.146], [5.246, 6.572, 5.784], [1.819, 4.564, 6.511], [4.611, 1.534, 12.149], [4.248, 5.209, 7.804], [3.648, 2.05, 16.989], [0.86, 3.91, 10.628], [9.449, 7.035, 17.92], [0.485, 2.557, 11.521], [0.328, 7.123, 9.107], [5.674, 5.483, 10.314], [7.697, 8.864, 12.04], [4.424, 5.245, 12.803], [0.644, 3.569, 9.015], [4.739, 2.2, 7.86], [10.146, 8.079, 6.733], [4.772, 8.794, 7.122], [6.94, 6.089, 11.166], [6.522, 4.073, 8.195], [7.016, 1.912, 6.583], [3.622, 9.763, 9.3], [6.17, 6.789, 8.242], [2.061, 4.831, 13.627], [5.922, 2.996, 7.104], [5.887, 7.631, 6.869], [7.207, 1.187, 10.66], [8.675, 8.676, 7.216], [10.246, 0.265, 12.642], [8.685, 10.321, 7.265], [1.2, 10.045, 10.558], [0.257, 4.085, 6.408], [2.465, 3.141, 7.032], [9.252, 6.691, 15.275], [2.119, 8.528, 7.55], [7.323, 1.287, 9.032], [10.026, 3.853, 7.861], [3.101, 0.407, 6.964], [5.366, 3.873, 5.844], [3.085, 4.255, 12.526], [0.922, 7.451, 7.613], [9.799, 1.875, 12.408], [2.464, 4.222, 11.015], [9.201, 5.213, 8.262], [5.861, 4.949, 13.585], [0.007, 5.14, 11.094], [3.167, 1.871, 7.712], [7.318, 8.254, 6.379], [9.785, 2.506, 23.027], [8.43, 9.51, 24.488], [3.179, 6.006, 24.497], [8.429, 6.006, 24.489], [9.797, 6.005, 23.02], [7.128, 4.253, 24.126], [9.797, 9.507, 23.019], [9.715, 5.746, 20.756], [4.508, 2.582, 20.97], [7.088, 2.843, 19.712], [1.883, 7.756, 24.127], [7.134, 7.756, 24.119], [1.371, 4.394, 18.775], [8.371, 0.77, 22.537], [5.98, 2.508, 24.555], [5.761, 1.544, 15.203], [0.364, 6.074, 19.156], [3.121, 4.248, 22.546], [9.767, 2.466, 20.842], [1.875, 0.758, 24.134], [7.576, 2.005, 16.291], [4.474, 9.468, 20.973], [4.11, 4.31, 19.083], [6.222, 7.26, 17.113], [5.993, 7.196, 19.088], [0.727, 2.506, 24.557], [5.65, 4.254, 22.742], [5.574, 4.256, 20.332], [2.567, 4.117, 20.312], [4.545, 6.006, 23.025], [0.401, 4.254, 22.744], [5.989, 6.011, 24.547], [3.055, 1.18, 18.229], [4.247, 8.258, 14.988], [3.134, 7.758, 22.543], [5.649, 0.76, 22.743], [4.533, 2.508, 23.034], [1.982, 2.182, 20.454], [3.711, 0.787, 20.204], [4.901, 6.073, 20.914], [5.99, 9.505, 24.549], [8.16, 0.134, 18.518], [5.66, 7.758, 22.731], [0.971, 8.03, 19.196], [7.128, 0.759, 24.126], [3.997, 7.834, 18.867], [4.544, 9.508, 23.027], [9.467, 9.095, 18.752], [3.171, 2.509, 24.515], [2.767, 8.02, 20.408], [8.372, 4.247, 22.538], [8.718, 4.054, 20.181], [0.738, 6.01, 24.551], [2.096, 9.986, 20.392], [3.179, 9.509, 24.499], [5.233, 2.499, 17.122], [0.401, 0.76, 22.744], [3.12, 0.77, 22.548], [6.134, 8.212, 15.324], [6.948, 5.383, 19.349], [1.876, 4.253, 24.133], [8.422, 2.508, 24.506], [7.546, 8.269, 19.463], [0.412, 7.757, 22.734], [5.453, 0.573, 19.178], [8.385, 7.758, 22.533], [6.844, 1.521, 18.166], [0.499, 0.771, 20.399], [9.713, 9.692, 20.783], [0.737, 9.504, 24.55], [0.214, 0.342, 18.527], [1.991, 6.091, 20.561], [2.71, 3.259, 16.534], [7.063, 10.122, 20.821], [3.096, 5.457, 15.773], [7.61, 4.928, 16.472], [8.852, 0.127, 15.012], [7.484, 8.916, 13.65], [0.37, 2.615, 17.18], [9.378, 4.292, 18.4], [6.425, 10.183, 15.804], [5.339, 0.774, 13.363], [3.819, 8.377, 12.48], [5.922, 3.565, 14.419], [3.853, 1.005, 15.737], [2.569, 9.254, 16.962], [1.183, 6.825, 16.463], [10.495, 6.193, 13.118]]}, "structure_after_r2SCAN": {"cell_angstrom": [10.5, 10.5, 30.0], "elements": "O Si O O O O Si O O O Si O O O Si O O Si O Si O Si O O O Si O Si Si O Si Si O O O O Si O O O O O Si O O O O O Si Si Si Si O O O O O O O O Si O O Si Si Si O O Si O Si O Hf O O O Hf Hf Hf O O O Hf Hf O O O Hf Hf O O Hf O O O O Hf O O Hf Hf Hf O O O O O O Hf O Hf O O O O O Hf O Hf Hf O Hf O Hf O O O O O O Hf O Hf O O O O O Hf Hf O O O O O Sr Sr Ba Sr O Ba O O O Ba O O Ba O Sr", "tags": "1010111101100101101110101000101111011100001000010010101001000001011011002222222111221221121211111221122211222111212121212121212122112212121112111111111111111111", "positions_angstrom": [[9.689, 2.476, 13.839], [9.276, 6.598, 9.16], [9.255, 8.734, 11.522], [2.996, 5.014, 5.443], [5.736, 2.022, 10.929], [6.606, 7.777, 11.458], [10.146, 7.634, 16.221], [8.44, 2.005, 11.428], [1.563, 6.036, 7.174], [8.342, 6.224, 10.42], [0.227, 9.512, 11.79], [9.256, 2.443, 7.728], [2.486, 1.594, 9.168], [3.479, 0.572, 11.473], [8.118, 1.306, 7.617], [7.118, 10.268, 11.167], [7.069, 5.356, 12.477], [5.619, 5.34, 8.714], [1.127, 8.489, 12.623], [2.608, 0.296, 10.124], [10.201, 9.284, 16.223], [3.418, 9.474, 7.697], [5.867, 6.412, 14.526], [8.483, 7.932, 8.642], [3.727, 2.898, 12.617], [4.455, 5.193, 6.146], [5.246, 6.572, 5.784], [1.819, 4.564, 6.511], [4.596, 1.661, 12.05], [4.248, 5.209, 7.804], [3.716, 2.425, 16.716], [0.873, 3.956, 10.595], [9.44, 7.47, 17.717], [0.547, 2.574, 11.441], [0.328, 7.123, 9.107], [5.689, 5.506, 10.305], [7.659, 8.972, 11.955], [4.409, 5.403, 12.62], [0.644, 3.569, 9.015], [4.739, 2.2, 7.86], [10.146, 8.079, 6.733], [4.772, 8.794, 7.122], [6.928, 6.208, 11.117], [6.522, 4.073, 8.195], [7.016, 1.912, 6.583], [3.622, 9.763, 9.3], [6.17, 6.789, 8.242], [2.09, 5.028, 13.558], [5.922, 2.996, 7.104], [5.887, 7.631, 6.869], [7.19, 1.308, 10.65], [8.675, 8.676, 7.216], [10.2, 0.346, 12.569], [8.685, 10.321, 7.265], [1.197, 10.068, 10.532], [0.257, 4.085, 6.408], [2.465, 3.141, 7.032], [9.3, 6.867, 15.105], [2.119, 8.528, 7.55], [7.323, 1.287, 9.032], [10.026, 3.853, 7.861], [3.101, 0.407, 6.964], [5.366, 3.873, 5.844], [3.078, 4.393, 12.46], [0.922, 7.451, 7.613], [9.839, 1.973, 12.341], [2.453, 4.351, 10.944], [9.201, 5.213, 8.262], [5.798, 5.175, 13.491], [-0.038, 5.148, 11.039], [3.167, 1.871, 7.712], [7.318, 8.254, 6.379], [9.982, 2.984, 22.641], [8.627, 9.988, 24.102], [3.376, 6.484, 24.111], [8.626, 6.483, 24.103], [9.994, 6.483, 22.634], [7.325, 4.731, 23.74], [9.994, 9.985, 22.633], [9.936, 6.2, 20.365], [4.682, 3.055, 20.58], [7.257, 3.333, 19.289], [2.08, 8.233, 23.741], [7.331, 8.234, 23.733], [1.588, 4.784, 18.362], [8.568, 1.248, 22.151], [6.177, 2.986, 24.169], [5.79, 1.81, 14.988], [0.581, 6.488, 18.71], [3.318, 4.726, 22.16], [9.925, 2.943, 20.456], [2.072, 1.236, 23.748], [7.625, 2.308, 15.954], [4.638, 9.88, 20.594], [4.336, 4.815, 18.681], [6.266, 7.59, 16.898], [6.074, 7.667, 18.879], [0.924, 2.984, 24.171], [5.847, 4.731, 22.356], [5.764, 4.706, 19.977], [2.756, 4.564, 19.9], [4.742, 6.484, 22.639], [0.598, 4.731, 22.358], [6.186, 6.489, 24.161], [3.154, 1.598, 17.981], [4.144, 8.522, 14.811], [3.33, 8.236, 22.157], [5.846, 1.238, 22.357], [4.73, 2.985, 22.648], [2.146, 2.652, 20.156], [3.855, 1.23, 19.9], [5.068, 6.547, 20.537], [6.187, 9.982, 24.163], [8.308, 0.544, 18.144], [5.857, 8.236, 22.345], [1.078, 8.491, 18.861], [7.325, 1.237, 23.74], [4.059, 8.275, 18.508], [4.741, 9.986, 22.641], [9.59, 9.489, 18.473], [3.368, 2.987, 24.129], [2.869, 8.483, 20.062], [8.569, 4.725, 22.152], [8.898, 4.563, 19.81], [0.935, 6.487, 24.165], [2.223, 10.453, 20.044], [3.376, 9.987, 24.113], [5.305, 2.835, 16.853], [0.598, 1.238, 22.358], [3.317, 1.248, 22.162], [6.038, 8.524, 15.152], [7.148, 5.875, 19.073], [2.073, 4.731, 23.747], [8.618, 2.986, 24.12], [7.639, 8.74, 19.17], [0.609, 8.235, 22.348], [5.608, 1.013, 18.9], [8.582, 8.236, 22.147], [6.97, 1.922, 17.855], [0.646, 1.28, 19.953], [9.878, 10.186, 20.411], [0.934, 9.981, 24.164], [0.354, 0.786, 18.093], [2.165, 6.523, 20.146], [2.807, 3.621, 16.208], [7.244, 10.6, 20.488], [3.248, 5.877, 15.793], [7.543, 5.28, 16.364], [8.822, 0.336, 14.926], [7.455, 9.007, 13.558], [0.393, 3.106, 16.541], [9.572, 4.757, 18.023], [6.425, 10.441, 15.65], [5.415, 0.938, 13.217], [3.69, 8.288, 12.314], [5.885, 3.775, 14.243], [3.868, 1.331, 15.503], [2.506, 9.724, 16.714], [1.138, 6.972, 16.459], [10.476, 6.289, 13.02]]}, "run_times": ["melt and quench of 2 cells with the learned potential PET-MAD, 64 runs (160 atoms): 2,020 to 5,320 s each on 4 vCPUs (AMD EPYC, Intel Xeon).", "r²SCAN relaxation, 127 runs (160 atoms): 115 to 1,219 s each on 16 vCPUs (AMD EPYC, Intel Xeon).", "HSE06 single point, 4 runs (160 atoms): 393 to 486 s each on 16 vCPUs (AMD EPYC)."]}